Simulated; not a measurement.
{"formula": "HfTi2Ni4Sb4", "space_group": "I-42m", "property": "electric field gradients and quadrupole couplings", "method": {"name": "r²SCAN", "program": "our DFT code", "known_error": "In our tests on 74 crystals, 83 quadrupole couplings of various elements lay typically 10% from the measured ones, and within 25% four times in five, though small ones can be far off."}, "notes": ["The gradients are for atoms at rest. Vzz is the tensor's principal value of largest size. A coupling is the size of eQVzz/h, for the isotope's tabulated quadrupole moment Q (Stone, IAEA, INDC(NDS)-0833, 2021). A site's number counts its element's sites in the structure's order.", "Spin–orbit coupling is left out, which can move the gradients at and beside Hf and Sb. In our tests it moved some heavy elements' by next to nothing, and Bi's in Bi₂Se₃ by over half.", "The gradient at Ni is less sure than the known error says. In our repeats of gradients over 0.3 × 10²¹ V/m² that passed our other checks, our DFT code's and VASP's sizes differed by over a quarter at 17 of 48 sites of Ni and 12 of 44 of Ir, against 4% of all others."], "caution": "The crystal's structure or ground state is in some doubt; see the notes after the results.", "structure": {"cell": {"a": 5.94, "c": 11.722}, "sites": [["Hf", "2a", 0, 0, 0], ["Ti", "4d", 0, 0.5, 0.25], ["Ni", "8i", 0.2403, 0.2403, 0.1323], ["Sb", "4c", 0, 0.5, 0], ["Sb", "4e", 0, 0, 0.263]], "relaxed_in": "r²SCAN", "starting_structure": "a calculated one from the Open Quantum Materials Database"}, "values": {"sites": {"Hf": {"Vzz_1e21_V_per_m2": -2.46, "asymmetry": 0.0, "isotope": "177Hf", "quadrupole_coupling_size_MHz": 200, "highest_NQR_line_MHz": 42.9}, "Ti": {"Vzz_1e21_V_per_m2": 0.2, "asymmetry": 0.0, "isotope": "49Ti", "quadrupole_coupling_size_MHz": 1.21, "highest_NQR_line_MHz": 0.259}, "Ni": {"Vzz_1e21_V_per_m2": -3.17, "asymmetry": 0.62, "isotope": "61Ni", "quadrupole_coupling_size_MHz": 12.4, "highest_NQR_line_MHz": 6.6}, "Sb1": {"Vzz_1e21_V_per_m2": 6.61, "asymmetry": 0.75, "Vzz_axis": "at right angles to c", "isotope": "121Sb", "quadrupole_coupling_size_MHz": 86.7, "highest_NQR_line_MHz": 23.9}, "Sb2": {"Vzz_1e21_V_per_m2": -7.6, "asymmetry": 0.39, "Vzz_axis": "at right angles to c", "isotope": "121Sb", "quadrupole_coupling_size_MHz": 99.7, "highest_NQR_line_MHz": 29.1}}}, "ground_state": {"method": "r²SCAN", "program": "our DFT code", "energy_above_hull_meV_per_atom": 6, "magnetic_order": "none"}, "notes_on_the_results": {"notes": ["By Löwdin's projections, Sb1's p orbital along the axis of Vzz holds 1.26 electrons, and the two across it 1.29 each on average; Sb2's p orbital along the axis of Vzz holds 1.33 electrons, and the two across it 1.25 each on average. These counts move charge from anions to cations, so they compare only between sites with like neighbours, and to about 0.03 electron. In our tests an imbalance of under 0.2 electron followed the gradient poorly.", "The remaining notes are on the crystal's structure and ground state.", "Without spin–orbit coupling, a narrow gap in r²SCAN of a compound of Sb, Te, Hg or Tl can be too wide as well as too narrow."]}, "run_times": {"this_property": ["Our DFT code, r²SCAN single point with electric field gradients (11 atoms, 200 k-points): 24 s on 4 vCPUs (AMD EPYC).", "Our DFT code, r²SCAN single point (11 atoms, 200 k-points): 33 s on 4 vCPUs (AMD EPYC).", "Together these used 3.8 vCPU-minutes."]}}